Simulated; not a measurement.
{"formula": "AcCdCr2O8", "space_group": "I-4m2", "property": "effective masses", "method": {"name": "r²SCAN+U without spin–orbit coupling or phonons, as the bare bands' conductivity masses, averaged over each edge's carriers at 300 K", "program": "The DFT code and BoltzTraP2 26.3.1"}, "notes": ["A carrier's mass is the harmonic mean over directions.", "The distance to the next band is the least at one k-point, among the states within 0.1 eV of the edge.", "The masses are averaged over magnetic domains.", "Spin–orbit coupling on its heavy atoms can change the masses markedly.", "The moments are held in their order, which a real crystal may have lost at 300 K. Another order, even of nearly the same energy, can halve or double a heavy mass.", "These masses can depend strongly on the U, and with the same U two codes differed by a quarter in one of our tests. Real carriers in such a crystal may hop as small polarons, which are left out.", "The remaining notes are on the crystal's structure and ground state.", "r²SCAN+U can choose the wrong magnetic order, or give one to a crystal that really has none."], "caution": "Some of these results are doubtful; see the notes after them.", "structure": {"cell": {"a": 7.444, "c": 6.5}, "sites": [["Cd", "2a", 0, 0, 0], ["Cr", "2b", 0, 0, 0.5], ["Cr", "2c", 0, 0.5, 0.25], ["Ac", "2d", 0, 0.5, 0.75], ["O", "8i", 0.1752, 0, 0.3351], ["O", "8i", 0.3233, 0, 0.9026]], "relaxed_in": "r²SCAN+U (U = 1 eV on Cr)", "starting_structure": "a calculated one from the Alexandria database"}, "values": {"electron_mass_mₑ": 2.3, "electron_masses_by_direction_mₑ": {"in the ab plane": 2.2, "along c": 2.5}, "electron_density_of_states_mass_mₑ": 2.1, "effective_density_of_conduction_states_at_300_K_per_cm3": 7.7e+19, "distance_to_the_next_conduction_band_of_its_spin_eV": 0.18, "hole_mass_mₑ": 12, "hole_masses_by_direction_mₑ": {"in the ab plane": 13, "along c": 11}, "hole_density_of_states_mass_mₑ": 9.3, "effective_density_of_valence_states_at_300_K_per_cm3": 7.2e+20, "distance_to_the_next_valence_band_of_its_spin_eV": 2.0}, "ground_state": {"method": "r²SCAN+U", "program": "dft", "energy_above_hull_meV_per_atom": 70, "magnetic_order": "antiferromagnetic"}, "notes_on_the_results": {"notes": ["The gap of these bands, 0.28 eV, is well under HSE06's, 1.74, but HSE06 can overstate the gaps of such compounds, so either may be the nearer.", "The real crystal may be a metal, without these band edges.", "The magnetic cell is twice as large as the crystal's primitive cell. That folds the bands, so the next band can be the same one, brought from another wavevector.", "The remaining notes are on the crystal's structure and ground state.", "In our tests on oxides of tetravalent or pentavalent Cr, so narrow a gap in r²SCAN with a U was typically a quarter of HSE06's. So it may be several times too narrow, though the only one that we could set against measurement was too wide."], "on_the_method": {"known_error": "We have no test on magnets or on bands as narrow as its holes', whose masses depend strongly on the functional and the U, and whose real carriers often hop as small polarons."}}, "run_times": {"this_property": ["r²SCAN+U single point with band energies, 5 runs (24 atoms, 256 k-points, spin-polarised): from 3.2 min (bands at 1 k-point) to 14 min (bands at 320 k-points) on 16 vCPUs (Intel Xeon), summing to 50 min.", "BoltzTraP2, band interpolation and Boltzmann transport (24 atoms, 10 bands, 242 irreducible k-points): 4 s on 4 vCPUs (AMD EPYC).", "Together these used 13 vCPU-hours."]}}